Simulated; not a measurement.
{"formula": "WMo2Al8", "space_group": "C2/m", "property": "electric field gradients and quadrupole couplings", "method": {"name": "r²SCAN", "program": "dft", "known_error": "In our tests on 74 crystals, 83 quadrupole couplings of various elements lay typically 10% from the measured ones, and within 25% four times in five, though small ones can be far off."}, "notes": ["The gradients are for atoms at rest. Vzz is the tensor's principal value of largest size. A coupling is the size of eQVzz/h, for the isotope's tabulated quadrupole moment Q (Stone, IAEA, INDC(NDS)-0833, 2021). A site's number counts its element's sites in the structure's order.", "Spin–orbit coupling is left out, which can move the gradients at and beside W. In our tests it moved some heavy elements' by next to nothing, and Bi's in Bi₂Se₃ by over half.", "We haven't compared a gradient at W with measurement, so the known error doesn't cover it."], "caution": "Some of these results are doubtful; see the notes after them.", "values": {"sites": {"W": {"Vzz_1e21_V_per_m2": -29.3, "asymmetry": 0.01}, "Mo": {"Vzz_1e21_V_per_m2": -10.3, "asymmetry": 0.41, "isotope": "95Mo", "quadrupole_coupling_size_MHz": 5.46, "highest_NQR_line_MHz": 1.59}, "Al1": {"Vzz_1e21_V_per_m2": -2.08, "asymmetry": 0.97, "isotope": "27Al", "quadrupole_coupling_size_MHz": 7.37, "highest_NQR_line_MHz": 1.96}, "Al2": {"Vzz_1e21_V_per_m2": -1.16, "asymmetry": 0.55, "Vzz_axis": "at 78° to its shortest bond (to Al)", "isotope": "27Al", "quadrupole_coupling_size_MHz": 4.12, "highest_NQR_line_MHz": 1.17}, "Al3": {"Vzz_1e21_V_per_m2": -0.93, "asymmetry": 0.16, "Vzz_axis": "towards a neighbouring Mo", "isotope": "27Al", "quadrupole_coupling_size_MHz": 3.29, "highest_NQR_line_MHz": 0.982}, "Al4": {"Vzz_1e21_V_per_m2": 4.45, "asymmetry": 0.04, "Vzz_axis": "at 89° to its shortest bond (to Mo)", "isotope": "27Al", "quadrupole_coupling_size_MHz": 15.8, "highest_NQR_line_MHz": 4.74}}}, "structure": {"cell": {"a": 9.154, "b": 3.639, "c": 10.026, "beta": 100.98}, "sites": [["W", "2a", 0, 0, 0], ["Mo", "4i", 0.0953, 0, 0.6592], ["Al", "4i", 0.1859, 0, 0.2768], ["Al", "4i", 0.2726, 0, 0.9103], ["Al", "4i", 0.3679, 0, 0.5419], ["Al", "4i", 0.4609, 0, 0.1807]], "relaxed_in": "r²SCAN", "starting_structure": "a calculated one from the Open Quantum Materials Database"}, "ground_state": {"method": "r²SCAN", "program": "dft", "energy_above_hull_meV_per_atom": 1, "magnetic_order": "none"}, "notes_on_the_results": {"notes": ["By Löwdin's projections, Al1's p orbital along the axis of Vzz holds 0.80 electrons, and the two across it 0.69 each on average; Al2's p orbital along the axis of Vzz holds 0.81 electrons, and the two across it 0.72 each on average; Al4's p orbital along the axis of Vzz holds 0.53 electrons, and the two across it 0.74 each on average. These counts move charge from anions to cations, so they compare only between sites with like neighbours, and to about 0.03 electron. In our tests such counts followed large changes of a gradient, but not always those of about 10%.", "At W and Mo, a coarser mesh of k-points may change the gradient by up to a quarter, or by 0.04 × 10²¹ V/m² where it is small.", "Where the asymmetry is near 1, Vzz's sign and axis say little.", "The remaining notes are on the crystal's structure and ground state.", "The ground state's bands, in r²SCAN, touch or overlap only slightly, and that functional can close a real gap."]}, "run_times": {"this_property": ["r²SCAN single point with electric field gradients, 2 runs (11 atoms): 12 s (1,152 k-points) and 12 s (540 k-points) on 16 vCPUs (AMD EPYC).", "r²SCAN single point (11 atoms, 540 k-points): 11 s on 16 vCPUs (AMD EPYC).", "Together these used 9.3 vCPU-minutes."]}}